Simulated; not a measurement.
{"formula": "Mg5Pd4Cu", "space_group": "P4/mmm", "property": "plasma frequency and Fermi velocity", "method": {"name": "r²SCAN", "program": "The DFT code and BoltzTraP2 26.3.1", "known_error": "In our tests on 28 metals, its plasma frequencies missed the measured ones by 13% in the median and were mostly too high, most of all in the magnets Fe and FeSn, at 1.7 and 2.6 times the measured."}, "notes": ["BoltzTraP2 interpolated the bands from 2079 irreducible k-points. The sums over the Fermi surface are at 300 K, without spin–orbit coupling. The plasma frequency is Drude's, unscreened. All electrons are taken to have one mean free path λ, which isn't calculated. Correlations that make electrons heavier are left out."], "structure": {"cell": {"a": 3.124, "c": 15.994}, "sites": [["Mg", "1a", 0, 0, 0], ["Mg", "2g", 0, 0, 0.2008], ["Mg", "2g", 0, 0, 0.4013], ["Pd", "2h", 0.5, 0.5, 0.0999], ["Pd", "2h", 0.5, 0.5, 0.3009], ["Cu", "1d", 0.5, 0.5, 0.5]], "relaxed_in": "r²SCAN", "starting_structure": "a calculated one from the Alexandria database"}, "values": {"plasma_frequency_eV": 6.63, "rms_fermi_velocity_1e5_m_per_s": 8.6, "resistivity_times_mean_free_path_1e-16_ohm_m2": 10.2, "lowest_plasma_frequency_eV": 6.58, "highest_plasma_frequency_eV": 6.65, "resistivity_times_mean_free_path_along_best_axis_1e-16_ohm_m2": 9.6, "resistivity_times_mean_free_path_along_worst_axis_1e-16_ohm_m2": 11.8}, "ground_state": {"method": "r²SCAN", "program": "dft", "energy_above_hull_meV_per_atom": 13, "magnetic_order": "none"}, "notes_on_the_results": {"notes": ["The plasma frequency is 6.65 eV in the ab plane and 6.58 along c, with a root mean square of 6.63. On their own k-mesh, these sums have 0.36 states per eV and atom at the Fermi level.", "The resistivity times λ is 9.60 × 10⁻¹⁶ Ω m² in the ab plane and 11.8 along c, with a harmonic mean of 10.2."]}, "run_times": {"this_property": ["r²SCAN single point with band energies (10 atoms, 324 k-points, bands at 63 k-points): 15 s on 4 vCPUs (AMD EPYC).", "r²SCAN single point with band energies, 9 runs (10 atoms, 324 k-points): from 9 s (bands at 144 k-points) to 22 s (bands at 1,039 k-points) on 16 vCPUs (AMD EPYC), summing to 2.4 min.", "BoltzTraP2, band interpolation and Boltzmann transport, 5 runs (10 atoms, 10 bands): from 15 s (63 irreducible k-points) to 46 s (2,079 irreducible k-points) on 4 vCPUs (AMD EPYC), summing to 1.8 min.", "Together these used 47 vCPU-minutes."]}}